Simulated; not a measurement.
{"formula": "Cu5Ga4", "space_group": "P-1", "property": "electric field gradients and quadrupole couplings", "method": {"name": "r²SCAN", "program": "dft", "known_error": "In our tests on 74 crystals, 83 quadrupole couplings of various elements lay typically 10% from the measured ones, and within 25% four times in five, though small ones can be far off."}, "notes": ["The gradients are for atoms at rest. Vzz is the tensor's principal value of largest size. A coupling is the size of eQVzz/h, for the isotope's tabulated quadrupole moment Q (Stone, IAEA, INDC(NDS)-0833, 2021). A site's number counts its element's sites in the structure's order.", "The remaining notes are on the crystal's structure and ground state.", "The crystal's structure is within 0.1 Å of space group C2/m."], "caution": "Some of these results are doubtful; see the notes after them.", "values": {"sites": {"Cu1": {"Vzz_1e21_V_per_m2": -1.3, "asymmetry": 0.4, "Vzz_axis": "at 57° to its shortest bond (to Ga)", "isotope": "63Cu", "quadrupole_coupling_size_MHz": 6.92, "highest_NQR_line_MHz": 3.55}, "Cu2": {"Vzz_1e21_V_per_m2": -1.09, "asymmetry": 0.37, "Vzz_axis": "at 78° to its shortest bond (to Ga)", "isotope": "63Cu", "quadrupole_coupling_size_MHz": 5.79, "highest_NQR_line_MHz": 2.96}, "Cu3": {"Vzz_1e21_V_per_m2": -0.74, "asymmetry": 0.41, "Vzz_axis": "along its bonds to Cu and Ga", "isotope": "63Cu", "quadrupole_coupling_size_MHz": 3.93, "highest_NQR_line_MHz": 2.02}, "Ga1": {"Vzz_1e21_V_per_m2": 2.84, "asymmetry": 0.51, "isotope": "69Ga", "quadrupole_coupling_size_MHz": 11.7, "highest_NQR_line_MHz": 6.11}, "Ga2": {"Vzz_1e21_V_per_m2": 2.76, "asymmetry": 0.67, "isotope": "69Ga", "quadrupole_coupling_size_MHz": 11.4, "highest_NQR_line_MHz": 6.12}}}, "structure": {"cell": {"a": 3.678, "b": 4.737, "c": 7.796, "alpha": 96.85, "beta": 103.2, "gamma": 113.6}, "sites": [["Cu", "1a", 0, 0, 0], ["Cu", "2i", 0.1136, 0.78, 0.448], ["Cu", "2i", 0.2237, 0.5576, 0.8869], ["Ga", "2i", 0.3298, 0.3282, 0.331], ["Ga", "2i", 0.4597, 0.1297, 0.7864]], "relaxed_in": "r²SCAN", "starting_structure": "a calculated one from the Alexandria database"}, "ground_state": {"method": "r²SCAN", "program": "dft", "energy_above_hull_meV_per_atom": 96, "magnetic_order": "none"}, "notes_on_the_results": {"notes": ["By Löwdin's projections, Cu1's d orbitals hold 9.73 electrons, and dxy + dx²−y² − (dxz + dyz)/2 − dz² is −0.03, with z along the axis of Vzz; Cu2's d orbitals hold 9.72 electrons, and dxy + dx²−y² − (dxz + dyz)/2 − dz² is 0.00, with z along the axis of Vzz; Cu3's d orbitals hold 9.73 electrons, and dxy + dx²−y² − (dxz + dyz)/2 − dz² is +0.01, with z along the axis of Vzz. These counts move charge from anions to cations, so they compare only between sites with like neighbours, and to about 0.03 electron. A positive imbalance makes Vzz more positive, but uneven p orbitals, which aren't counted, often outweigh it.", "At Ga1 and Ga2, a coarser mesh of k-points may change the gradient by up to a quarter, or by 0.04 × 10²¹ V/m² where it is small."]}, "run_times": {"this_property": ["r²SCAN single point with electric field gradients, 2 runs (9 atoms): 47 s (1,764 k-points) and 87 s (3,366 k-points) on 16 vCPUs (AMD EPYC).", "r²SCAN single point (9 atoms, 880 k-points): 44 s on 16 vCPUs (AMD EPYC).", "Together these used 47 vCPU-minutes."]}}